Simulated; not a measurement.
{"formula": "Ca2YAgAu2In3", "space_group": "Amm2", "property": "Mössbauer parameters", "of": {"nucleus": "197Au"}, "method": {"name": "r²SCAN", "program": "dft", "known_error": "Those of linear gold(I) were 11 to 38% too small, and those of square-planar gold(III) up to 1.9 mm/s off, most of all where the measured one is near zero."}, "notes": ["Spin–orbit coupling is left out, which can move the gradients at and beside Au and In. In our tests it moved some heavy elements' by next to nothing, and Bi's in Bi₂Se₃ by over half.", "The line was fitted to shifts from −1.47 to +2.45 mm/s, so one outside that range may be further off."], "values": {"sites": {"Au": {"isomer_shift_mm_per_s": null, "quadrupole_splitting_mm_per_s": 3.49, "Vzz_1e21_V_per_m2": 32.8, "asymmetry": 0.15, "Vzz_axis": "along a"}}}, "structure": {"cell": {"a": 3.876, "b": 13.671, "c": 7.927}, "sites": [["Ca", "4d", 0, 0.2025, 0], ["Y", "2a", 0, 0, 0.3896], ["Ag", "2a", 0, 0, 0.7949], ["Au", "4e", 0.5, 0.1639, 0.3001], ["In", "2b", 0.5, 0, 0.0595], ["In", "4e", 0.5, 0.1329, 0.6657]], "relaxed_in": "r²SCAN", "starting_structure": "a calculated one from the Open Quantum Materials Database"}, "ground_state": {"method": "r²SCAN", "program": "dft", "energy_above_hull_meV_per_atom": 8, "magnetic_order": "none"}, "notes_on_the_results": {"notes": ["The parameters are for atoms at rest. Velocities are for the γ ray of 77.3 keV. The splitting has the sign of eQVzz, for the ground level's tabulated quadrupole moment Q of +547 mb (Stone, IAEA, INDC(NDS)-0833, 2021).", "At Au the isomer shift comes out as +5.30 mm/s.", "By Löwdin's projections in the DFT code, Au's d orbitals hold 9.62 electrons, and dxy + dx²−y² − (dxz + dyz)/2 − dz² is −0.02, with z along the axis of Vzz. These counts move charge from anions to cations, so they compare only between sites with like neighbours, and to about 0.03 electron. A positive imbalance makes Vzz more positive, but uneven p orbitals, which aren't counted, often outweigh it.", "The isomer shift is against a source in Pt, from the density at the nucleus by a straight line that is fitted to the measured shifts of 12 sites. It misses those by nearly a fifth of their range, so the shift isn't given as a value."]}, "run_times": {"this_property": ["r²SCAN single point with electric field gradients (9 atoms, 1,872 k-points): 4.5 min on 4 vCPUs (Intel Xeon).", "r²SCAN single point with electric field gradients on a coarser k-mesh as a check (9 atoms, 864 k-points): 2.5 min on 4 vCPUs (Intel Xeon).", "r²SCAN single point (9 atoms, 420 k-points): 53 s on 4 vCPUs (AMD EPYC).", "Together these used 32 vCPU-minutes."]}}